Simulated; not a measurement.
{"kind": "a ferroelectric domain wall in a random alloy", "material": "Al₀.₇₀₄Sc₀.₂₉₆N", "phase": "wurtzite (P6₃mc), whose non-polar parent has flat hexagonal layers. That phase is assumed, and needn't be the stable one, nor switch in practice", "condition": "on its own relaxed lattice", "wall": "180° wall on (10-10), the zigzag inversion boundary IDB*", "method": "Plane-wave PAW DFT at 0 K, with no applied field and no zero-point energy, in the DFT code, whose builds are named with the runs below. The main method is r²SCAN+rVV10, on whose forces the structures were relaxed. The periodic cell has 216 sites and two walls, and is 25 Å long. It holds one random arrangement (number 3), with the guests spread evenly over the planes, and its lattice is the single domain's, relaxed in the host's shape. The wall's energy is the mean of four walls, from two cells in which the domains have changed places, so that the alloy's local preference for either domain cancels. One wall was then put at four places, 2.8 Å apart, which climbing elastic bands join, with the wall held flat, so that all the rows of atoms in one plane reverse together. A wall that moves row by row meets lower barriers. The learned potential PET-MAD proposed starts and steps. It relaxed 6 shaken copies of each single domain, 11 of each place of the wall and several starting paths for each band, and DFT tried the lowest. A copy of a single domain in which a row had reversed wasn't counted, though in a rich alloy one can be lower. The values in r²SCAN, PBEsol, LDA and HSE06 are single points on the main method's structures, stretched as each one's lattice of the pure host is, which tend to agree better than separate relaxations would. In a rich alloy the pure host's stretch leaves the other methods under stress. The DFT code's energies are on a shifted 2×2×1 k-mesh, at a cutoff of 540 eV (510 in HSE06). Its search for lower electronic states was on for each of those points, which were closed shells, without spin.", "numerical_checks": "One arrangement in a small cell is only a sample. Along one series of AlScN the wall's energy strayed from a smooth trend by up to about 20%. Barriers hold only for the cell that is named, since in AlN eight lone defects' effects on one changed by 100% of their mean size, on average, in a cell of twice the area.", "series": ["The 180° wall on (10-10), the zigzag inversion boundary IDB*, in AlN alloyed with Sc, in arrangement 3, changing the share of its Al that is replaced", "The 180° wall on (10-10), the zigzag inversion boundary IDB*, in AlN with about 29% of its Al replaced, in arrangement 3, changing the guests"], "lab_check": "No measured barrier or binding energy was found, nor any directly measured wall energy, so those are unchecked. The main method met five of six marks on walls' structure and gap, which were set beforehand. At GaN's (10-10) wall one domain's Ga layers lie 7.5 pm along c from the other's N layers, against a measured 8 ± 1 (7% less), and the wall expands by 4.7 pm, against 0 ± 4, which is the miss (1.7% of the planes' spacing; Labat et al., doi:10.1021/acsnano.5b03857). That plane is lower than (11-20), as is seen. The gap there is unchanged within 0.4%, where luminescence suggests a fall of 0.55% (arXiv:1607.04036). That met its mark only barely, so small changes of a gap shouldn't be trusted. In GaN with 31% Sc, the steps between facing columns are 2% larger for the metals, and 15% smaller for N, than those imaged in a film that its authors modelled at that share (arXiv:2312.08645).", "wall_energy_mJ_per_m2": {"r²SCAN+rVV10": 221, "r²SCAN": 212, "PBEsol": 205, "LDA": 216, "HSE06": 210}, "mean_barrier_of_the_three_steps_in_both_directions_mJ_per_m2": {"r²SCAN+rVV10": 321, "r²SCAN": 321, "PBEsol": 291, "LDA": 306, "HSE06": 316}, "agreement": "The methods agree on the sign of the wall's energy, and span 7% of the largest value. The methods agree on the sign of the mean barrier to one step of the wall, and span 9% of the largest value.", "frame": "The wall lies in the xy plane, with the domain A above it and B below, and a step moves it upwards, so that B grows. From the non-polar parent, A's cations are shifted against its anions towards +x, and B's towards −x, and at a 90° wall both towards +z as well. A row is a line of atoms along x.", "steps": [{"band": 1, "cations_in_the_rows_that_reverse": {"Al": 8, "Sc": 4}, "barrier_upwards_and_downwards_eV": {"r²SCAN+rVV10": [1.724, 1.768], "r²SCAN": [1.731, 1.765], "PBEsol": [1.581, 1.603], "LDA": [1.639, 1.672], "HSE06": [1.69, 1.727]}}, {"band": 2, "cations_in_the_rows_that_reverse": {"Sc": 3, "Al": 9}, "barrier_upwards_and_downwards_eV": {"r²SCAN+rVV10": [2.085, 2.238], "r²SCAN": [2.092, 2.253], "PBEsol": [1.888, 2.029], "LDA": [1.948, 2.085], "HSE06": [2.057, 2.227]}}, {"band": 3, "cations_in_the_rows_that_reverse": {"Al": 8, "Sc": 4}, "barrier_upwards_and_downwards_eV": {"r²SCAN+rVV10": [1.622, 2.262], "r²SCAN": [1.643, 2.265], "PBEsol": [1.51, 2.062], "LDA": [1.555, 2.143], "HSE06": [1.604, 2.224]}}], "in_r²SCAN+rVV10": {"lattice_Å": {"a": 3.243, "c": 5.005}, "shift_between_the_domains_as_a_share_of_the_pure_host's": 0.916, "wall's_area_in_the_cell_Å2": 97.4, "pure_host's_wall_energy_mJ_per_m2": 257, "bonds_and_charges": {"about": "An ion's neighbours are the counter-ions within 1.27 times the mean of its three shortest bonds.", "in_a_single_domain": {"Sc": {"ions_by_number_of_neighbours": {"4": 32}, "shortest_mean_longest_bond_Å": [2.008, 2.071, 2.18], "least_and_most_Bader_charge": [1.86, 1.91]}, "N": {"least_and_most_Bader_charge": [-2.5, -1.98]}, "Al": {"ions_by_number_of_neighbours": {"4": 76}, "shortest_mean_longest_bond_Å": [1.835, 1.908, 1.998], "least_and_most_Bader_charge": [2.49, 2.5]}}, "within_2.9_Å_of_the_walls": {"Sc": {"ions_by_number_of_neighbours": {"4": 14}, "shortest_mean_longest_bond_Å": [2.0, 2.068, 2.172], "least_and_most_Bader_charge": [1.86, 1.9]}, "N": {"least_and_most_Bader_charge": [-2.5, -1.98]}, "Al": {"ions_by_number_of_neighbours": {"4": 34}, "shortest_mean_longest_bond_Å": [1.833, 1.904, 1.998], "least_and_most_Bader_charge": [2.48, 2.5]}}}}, "gap_on_the_k-mesh,_which_misses_Γ,_in_a_single_domain_and_with_the_walls_eV": {"r²SCAN+rVV10": [4.12, 3.87], "HSE06": [5.02, 4.78]}, "structure_in_r²SCAN+rVV10": {"about": "The atoms within 2.9 Å of the plane where the domains were joined, in Å.", "cell": [[10.011, 0.0, 0.0], [0.0, 9.728, 0.0], [-0.134, 1.577, 25.316]], "atoms": ["Al -0.311 6.358 -1.881", "N 2.754 6.490 -1.834", "Sc -0.222 0.105 -1.976", "N 2.751 -0.167 -2.001", "Al -0.411 3.309 -1.800", "N 2.801 3.415 -1.833", "Al 4.648 6.535 -1.858", "N 7.809 6.289 -1.957", "Al 4.670 -0.086 -1.921", "N 7.692 0.209 -1.989", "Sc 4.836 3.314 -1.921", "N 7.644 3.239 -1.705", "Al 2.168 8.066 -1.011", "N 0.181 7.999 -1.077", "Sc 2.471 1.616 -0.934", "N 0.354 1.795 -1.055", "Al 2.200 4.914 -0.928", "N 0.261 4.857 -0.923", "Sc 7.320 8.116 -1.053", "N 5.205 8.110 -0.978", "Al 7.095 1.618 -0.935", "N 5.102 1.484 -0.897", "Al 7.138 4.875 -0.944", "N 5.232 5.045 -0.915", "Sc 0.202 8.093 1.003", "N 2.328 8.140 0.908", "Sc 0.210 1.673 0.967", "N 2.310 1.607 1.113", "Al 0.350 4.875 0.978", "N 2.308 4.877 1.013", "Al 5.310 8.155 0.941", "N 7.271 8.225 0.996", "Al 5.282 1.583 1.009", "N 7.246 1.624 0.961", "Al 5.267 4.880 0.966", "N 7.159 4.763 0.908", "Al 2.827 9.716 1.907", "N -0.363 9.768 2.054", "Al 2.854 3.226 1.891", "N -0.382 3.397 1.797", "Al 2.859 6.542 1.827", "N -0.238 6.349 1.952", "Al 7.770 9.788 1.899", "N 4.722 9.717 1.886", "Al 7.760 3.268 1.800", "N 4.757 3.228 1.840", "Sc 7.700 6.421 1.929", "N 4.804 6.531 1.861"]}, "run_times": ["r²SCAN+rVV10 relaxation of the unit cell, with starts or steps proposed by the learned potential PET-MAD, and its Berry phases (4 atoms): 26 s on 8 vCPUs (AMD EPYC).", "r²SCAN+rVV10 relaxations and elastic bands of a clean wall in the DFT code, with starts or steps proposed by the learned potential PET-MAD (36 atoms): 259 s on 8 vCPUs (AMD EPYC).", "r²SCAN+rVV10 single points, with a search for lower electronic states (36 atoms): 39 s on 8 vCPUs (AMD EPYC).", "r²SCAN+rVV10 relaxations of the alloy's two single domains, in the DFT code, with starts or steps proposed by the learned potential PET-MAD (216 atoms): 576 s on 16 vCPUs (AMD EPYC).", "r²SCAN+rVV10 relaxations of the alloy with the wall at one place, in the DFT code, with starts or steps proposed by the learned potential PET-MAD, 5 runs (216 atoms): 147 to 306 s each on 16 vCPUs (AMD EPYC).", "r²SCAN+rVV10 elastic bands of one step of the wall, in the DFT code, with starts or steps proposed by the learned potential PET-MAD, 3 runs (216 atoms): 1,144 to 2,028 s each on 16 vCPUs (AMD EPYC, Intel Xeon).", "r²SCAN+rVV10 single points, with a search for lower electronic states (216 atoms): 1,494 s on 16 vCPUs (AMD EPYC).", "r²SCAN relaxation of the unit cell, with starts or steps proposed by the learned potential PET-MAD, and its Berry phases (4 atoms): 22 s on 8 vCPUs (AMD EPYC).", "r²SCAN single points, with a search for lower electronic states (216 atoms): 1,554 s on 16 vCPUs (AMD EPYC).", "PBEsol relaxation of the unit cell, with starts or steps proposed by the learned potential PET-MAD, and its Berry phases (4 atoms): 20 s on 8 vCPUs (AMD EPYC).", "PBEsol single points, with a search for lower electronic states (216 atoms): 441 s on 16 vCPUs (Intel Xeon).", "LDA relaxation of the unit cell, with starts or steps proposed by the learned potential PET-MAD, and its Berry phases (4 atoms): 17 s on 8 vCPUs (AMD EPYC).", "LDA single points, with a search for lower electronic states (216 atoms): 271 s on 16 vCPUs (AMD EPYC).", "HSE06 relaxation of the unit cell, with starts or steps proposed by the learned potential PET-MAD (4 atoms): 19 s on 8 vCPUs (AMD EPYC).", "HSE06 single points, with a search for lower electronic states (216 atoms): 142 s on one H200."]}